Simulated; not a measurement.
{"title": "A matched pair for the selective deposition of HfO₂: Hf(MeCp)₂Me₂, with no inhibitor, on TiN(100) and on SiO₂", "precursor": "Hf(MeCp)₂Me₂ [dimethylbis(methylcyclopentadienyl)hafnium]", "series": ["Selective deposition: Hf(MeCp)₂Me₂ [dimethylbis(methylcyclopentadienyl)hafnium], with no inhibitor, on two surfaces. The first is each member in turn, and the second is amorphous SiO₂ with 4.1 OH per nm²", "Selective deposition: each precursor, with no inhibitor, on two surfaces. The first is bare TiN(100), and the second is amorphous SiO₂ with 4.1 OH per nm²"], "method": "Plane-wave PAW DFT, on periodic slabs. Learned potentials quenched any glass and proposed the poses and paths, and r²SCAN+rVV10 refined the lowest, so it gives the structures, bond lengths and charges. The other functionals' energies are single points on those structures, with hybrids only where the slab has a gap. A lower pose or path may exist, and only a few sorts of first reaction were searched.", "known_errors": "Such calculations failed our test of whether they predict a measured selectivity. A kinetic rule, which we fixed beforehand, turned their energies into a call of growth on one surface, on the other, or with no selectivity. It was right for 22 of 50 published cases (44%), where always saying “no selectivity” is right for 25. Of the 25 selective cases it got 6 and had 3 backwards, and it called 9 of the other 25 selective. Where all the functionals agreed it was right for 19 of 38. On 24 further cases it got 11, as does that same guess. This tests the slabs, the energies and that rule together, and says nothing of any one energy's accuracy. The simpler comparisons of rates that are given here weren't tested themselves, and neither they nor the methods' agreement should be read as a forecast of whether or where a film grows. Each surface is one small, ideal patch, which is taken to stay as it is. A rate is that of the most reactive site that was found, however scarce, so a face with few such sites can seem as reactive as one with many. Steps, grain boundaries, dirt, later reactions, the precursor's decomposition in the gas and the growth of nuclei are left out, so a ratio of first steps' rates isn't a film's selectivity. This method's transition states missed our check against measurements: r²SCAN+rVV10 put 18 of 19, mostly of small molecules on silicon and metals, lower against the gas than experiments do, and was off by 0.38 eV on average (76% of their mean size, or 3.7 decades in a rate at 250 °C), and rev-vdW-DF2 by 0.30 eV (59%). A second check judged r²SCAN+rVV10's mean errors by pass marks that we fixed beforehand. Its measurements are mostly of small molecules, and its desorptions mostly of weakly bound ones, near 200 K. The 55 free-energy barriers to desorption from metals were 22% off, mostly too high, which passes, but is no better than guessing one value for all (rev-vdW-DF2 was 30% off, mostly too low, and misses). Without Au and Ag r²SCAN+rVV10's error is 32%, which would miss. The 31 on bare oxides and graphite were 18% off, which passes (rev-vdW-DF2 was 29% off, and misses). The 20 prefactors of desorption were 1.5 decades off, mostly too high, which only just passes, but is no better than guessing one value for all. The 16 free-energy barriers to a first reaction on metals were 26% off, mostly too low, which misses (rev-vdW-DF2 was 26% off, mostly too low, and misses). The 14 free-energy barriers to a layer's decomposition on metals were 51% off, mostly too high, which misses, and is no better than guessing one value for all (rev-vdW-DF2 was 50% off, and misses). The worst was four times too high, in a perfect layer that left its fragments no free site, and 3 more layers gave no value. The 10 chances that a precursor reacts at a collision were 4.2 decades off, too high in 8, which misses, and is no better than guessing one value for all (rev-vdW-DF2 was 4.0 decades off, too high in 8, and misses). About half of those references are our estimates from the dose that saturates a face, whereas the calculation is for its best site. The 12 chances that H₂ or CH₄ reacts at a collision with a metal were 1.6 decades off, too high in 12, which passes (rev-vdW-DF2 was 1.0 decades off, too high in 10, and passes). The 43 full layers' densities were 27% off, which misses. On metals the outcome was right for 42 of 43 molecules that react on heating, and 18 of 27 that leave whole, which misses. Another 5 of its slowest cases hadn't ended. No rate was checked for a precursor of Mo, Ru or Hf, on a native oxide, or for any precursor on a layer. The SiO₂ slab isn't in its lowest form. The values here count from the slab as it was prepared, unless they say otherwise.", "definitions": "Energies are electronic ones, in eV, with no zero-point term. A binding energy, a top and a reaction energy count from the surface and the molecule apart, and are negative where they lie lower. A reaction's top is its highest saddle, or what stands in for one, and its products may lie higher still. Its barrier is that top above the whole molecule's bound state, as it's given. No barrier was searched between that state and the gas or a path's start, so the desorption barrier is taken as the binding's size. A reaction's values are those of the site where its path was followed, and its product may lie lower at another. A table of the fastest reaction's rates takes each method's own fastest at each temperature. A star marks what is bound to the surface, and ·H a molecule or ligand that has taken up a hydrogen.", "rates": {"about": "Rates are by transition-state theory, from each named method's energies on r²SCAN+rVV10's structures, with a value for each temperature. The spread is the range of the methods' logarithms. rev-vdW-DF2 and optB88-vdW are close kin, so their agreement shows little. Gases are ideal, with their translation, rigid rotation, symmetry number and spin. Calculated vibrations are r²SCAN+rVV10's harmonic ones, of the whole molecule and of the surface's light atoms that it engages. A small imaginary one counts as real, and any under 50 cm⁻¹ is raised to that. Estimated vibrations come from a rule of ours, which turns a gas's rigid motions into soft vibrations and is fitted to calculated ones, so their prefactors are only typical ones. On 919 calculated states, most of them outside that fit, it misses the free energy's thermal part by 12% on average (about 13-fold in a rate at 280 °C), and by far more with bulky ligands, so it's shifted to match a like calculated state where there is one. Every site is taken to cover 0.2 nm², to match the calculated one, to ignore its neighbours and to trap each molecule that strikes it while it's empty. Desorption follows from that by detailed balance. “At once” marks a constant over kT/h, about 10¹³ s⁻¹, where this theory fails and no spread is given. A reaction's rate is how fast an unreacted site is converted for good, if that were its only reaction. A product can fall back until its by-product leaves, or until a further step uses it up, which is assumed to take a second. Only the time that a site spends unreacted is counted, so a rate can exceed that step's. An H atom that splits off an arriving molecule on a metal is assumed not to return. The rate includes the wait for a molecule, so it can't exceed the collisions, and methods that all reach that limit may still differ on the barrier. Tunnelling, other conformers and a weakly bound molecule's free gliding are left out, so the spread isn't the whole error. These are single steps on an ideal face, and not rates of growth.", "celsius": [150, 250, 350], "pressures_Pa": {"precursor": 10}}, "surfaces": {"TiN(100)": {"is": "bare TiN(100)", "work_function_eV": {"r²SCAN+rVV10": 2.78}}, "SiO₂": {"is": "amorphous SiO₂ with 4.1 OH per nm²", "note": "This is one patch of 1.5 nm² of one glass, whose sites differ from each other and from other patches'. It has strained small rings, and hollows about 5 Å deep.", "slab's_band_edges_from_the_vacuum_eV": {"r²SCAN+rVV10": {"highest_filled": -8.15, "lowest_empty": -1.93}, "HSE06-D3(BJ)": {"highest_filled": -9.09, "lowest_empty": -1.75}}}}, "precursor_on_the_clean_surfaces": {"TiN(100)": {"cell": "1.78 nm², 160 atoms before the gas, 3×3 k-points and 510 eV", "whole_molecule": {"shortest_distances_Å": {"its H to the face's Ti": 2.36}, "bader_charge_of_the_bound_molecule_e": -0.07, "binding_energy_eV": {"r²SCAN+rVV10": -1.22, "rev-vdW-DF2": -0.98, "optB88-vdW": -1.21, "spread": "0.24 eV (20%)"}, "vibrations": "calculated", "desorption": {"log10_prefactor_per_second_at_250_C": 18.1, "log10_rate_constant_per_second": {"r²SCAN+rVV10": [7.2, 9.0], "rev-vdW-DF2": [7.5, 9.6, 10.9], "optB88-vdW": [4.8, 7.4, 9.1]}}}, "fastest_reaction_by_r²SCAN+rVV10_at_250_C": {"equation": "Hf(MeCp)₂Me₂ → C₁₄H₁₉Hf* + H*, by C–H scission, on the face's metal atoms", "doubts": ["Some of these results are doubtful; see the notes after them."], "sort": "scission of one of its C–H bonds on the face's metal atoms", "bader_charge_of_the_gas's_atoms_at_its_end_e": -1.15, "vibrations": "calculated", "log10_prefactor_per_second_at_250_C": 12.3, "notes_on_the_results": {"doubts": ["By r²SCAN+rVV10 at 250 °C its H could return within a second, so its rate holds only if that H is carried off.", "In its product's settled form a further bond (Hf–C) is 33% longer than in the gas, and so has all but parted.", "Its reaction energy is that of a lower form of the product, to which no way was calculated."]}}, "other_reactions": [{"equation": "Hf(MeCp)₂Me₂ → Hf(MeCp)₂Me* + Me*", "doubts": ["Some of these results are doubtful; see the notes after them."], "notes_on_the_results": {"doubts": ["At 250 °C its product mostly falls back.", "Its saddle is DFT's version of a proposed path's top, and wasn't joined to the reactants and the product, so a higher one may lie on the way."]}}, {"equation": "Hf(MeCp)₂Me₂ → C₁₄H₁₉Hf* + H*, by C–H scission, with the H going to the face's N", "notes_on_the_results": {"doubts": ["At 250 °C its product mostly falls back."]}}, {"equation": "Hf(MeCp)₂Me₂ → Hf(MeCp)Me₂* + MeCp*", "notes_on_the_results": {"doubts": ["At 250 °C its product mostly falls back."]}}]}}, "comparison": {"about": "These are calculated steps on ideal slabs, and no forecast of whether or where a film grows, even where the methods agree. A rule that we built on such steps called 22 of 50 published cases of selective deposition rightly (44%), where always saying “no selectivity” gets 25. What follows comes from the same states as the rates above. The precursor's uptake is how often an empty site gains it for at least a second. Where the bound molecule stays that long, every collision is assumed to count, less any that a calculated saddle before that state turns back. Otherwise it's the collisions times the chance of its likeliest reaction that leaves its central atom there. It has a range where a product can fall back or carry that atom off, or where the whole molecule, if it ignored its neighbours, would fill most sites but leaves within a second, as the further step that uses that state up takes a second or no time. Where r²SCAN+rVV10 has a by-product leave within that second, its calculated exit is the further step, and gives no range.", "log10_of_the_precursor's_uptake_on_TiN(100)_over_that_on_SiO₂": {"r²SCAN+rVV10": ["-6.1 to -4.3", "-5.6 to -3.4", "-4.7 to -2.8"], "rev-vdW-DF2": ["-9.5 to -6.9", "-8.1 to -5.5", "-6.7 to -4.5"], "optB88-vdW": ["-8.0 to -6.3", "-8.1 to -6.2", "-7.3 to -5.7"], "spread": [2.9]}, "at_250_C": "By r²SCAN+rVV10, on TiN(100) the precursor is taken up by reacting (Hf(MeCp)₂Me₂ → C₁₄H₁₉Hf* + H*, by C–H scission, on the face's metal atoms), at about 10^-3 s⁻¹, or at about 10^-1 s⁻¹ if the product of another path (Hf(MeCp)₂Me₂ → C₁₄H₁₉Hf* + H*, by C–H scission, with the H going to the face's N), which can fall back, is used up at once. On TiN(100) that holds only if the H that it loses doesn't return. On SiO₂ the precursor is taken up by reacting (O–H* + Hf(MeCp)₂Me₂ → O–Hf(MeCp)₂Me* + CH₄), at about 10^2 s⁻¹. Its calculated uptake is at least tenfold faster on SiO₂ by all 3 methods."}, "run_times": {"about": "Measured hours of all the calculations that this pair draws on, most of which other records share. A card is a GPU.", "programs": ["dft", "dft", "PET-MAD-S 1.6.0", "dft-python", "simple-dftd3 1.7"], "r²SCAN+rVV10": {"core_hours": 2886.78, "card_hours": 0.21}, "rev-vdW-DF2": {"core_hours": 168.72}, "optB88-vdW": {"core_hours": 154.08}, "HSE06-D3(BJ)": {"core_hours": 1.34, "card_hours": 0.05}, "ωB97M-V": {"core_hours": 5.69, "card_hours": 0.12}, "searches, and other runs": {"core_hours": 415.93, "card_hours": 0.09}}}